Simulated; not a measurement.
{"formula": "Ag6MnF12", "space_group": "R-3", "property": "Bader charges", "method": {"name": "r²SCAN+U (U = 1.7 eV on Mn), with Bader's analysis of the density", "program": "our DFT code", "known_error": "In our tests on over 100 crystals, our DFT code's and VASP's mean charges of an element differed by 0.01 e in the median, and by about 0.3 e at most, in perchlorates, where our DFT code's match a calculation with all the electrons."}, "notes": ["A Bader charge is not an oxidation state: in a salt it's usually smaller, and in an alloy it also counts how the atoms share the space.", "Our own script averages the atoms' charges, and gives any maximum of the density on a bond between two like atoms of a non-metal or metalloid to those atoms.", "Electrons between the atoms, as in an electride, count as an atom's unless the density has a maximum there.", "The remaining notes are on the crystal's structure and ground state.", "r²SCAN+U can choose the wrong magnetic order, or give one to a crystal that really has none."], "caution": "The crystal's structure or ground state is in some doubt; see the notes after the results.", "structure": {"cell": {"a": 10.016, "c": 9.534}, "sites": [["Ag", "18f", 0.0436, 0.2476, 0.6531], ["Mn", "3a", 0, 0, 0], ["F", "18f", 0.0224, 0.2342, 0.4001], ["F", "18f", 0.0562, 0.1707, 0.8917]], "relaxed_in": "r²SCAN+U (U = 1.7 eV on Mn)", "starting_structure": "a calculated one from the Alexandria database"}, "values": {"mean_charges_e": {"Ag": 0.99, "Mn": 2.23, "F": -0.68}, "mean_basin_volumes_Å3": {"Ag": 18.2, "Mn": 6.3, "F": 13.4}}, "ground_state": {"method": "r²SCAN+U", "program": "our DFT code", "energy_above_hull_meV_per_atom": 7, "magnetic_order": "ferromagnetic"}, "notes_on_the_results": {"notes": ["The remaining notes are on the crystal's structure and ground state.", "The ground state's Fermi level lies about 0.3 eV below a gap of about 0.9 eV, with 2 holes between them for every 19 atoms.", "The crystal comes out as a metal with its U, which suits insulators: a U favours moments, and an order of charges or orbitals that would open a gap can be missed."]}, "run_times": {"this_property": ["Our DFT code, r²SCAN+U single point with Bader charges (19 atoms, 324 k-points, spin-polarised): 58 s on 16 vCPUs (AMD EPYC)."]}}